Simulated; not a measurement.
{"film": "amorphous Al₃O₃N", "gas": "HCl", "bond": "Al–N", "reaction": "Al–N + HCl → Al–Cl + H–N", "method": "Plane-wave PAW DFT in VASP 6.6.1, at Γ, in fixed periodic cells with one molecule and no spin. The learned potential PET-MAD, with D3(BJ), proposed paths from each bond's roomiest sides, chose the bonds that DFT repeats, and chose the optimiser's steps. r²SCAN+rVV10 converged every minimum and saddle on its own forces at 400 eV, and relaxed down both sides of each saddle. Vibrations, and the energies that an outcome or a doubt quotes, are also at those settings. The other energies are single points at those structures, at 600 eV and with harder PAW datasets for most non-metals, in r²SCAN+rVV10, r²SCAN, rev-vdW-DF2 and PBE0-D3(BJ), of which the last three may prefer other structures. The top and the products were also tried as a triplet and with opposed spins, in r²SCAN+rVV10.", "cells": "The film is modelled by 6 periodic cells, with no surface, which were chosen from 12 for a low energy and a wide gap. First the learned potential PET-MAD-S 1.6 quenched them from the melt at a median of about 60 K/ps, with springs to keep hot anions from pairing. r²SCAN, in an earlier build of our DFT code, then aged each by keeping whichever of over 100 local disturbances lowered it, and r²SCAN+rVV10 relaxed it to zero stress. This record uses 3 of them, with their atoms relaxed again in VASP.", "atoms_in_a_cell": {"Al": 48, "N": 16, "O": 48}, "check_against_measurements": "These reactions missed our check against the literature, which is thin, and covers only H₂O and H₂ at Si–O, Ge–O, Si–Si and Si–N. With zero-point energies, r²SCAN+rVV10's lowest energies of reaction were 0.5 to 1.6 eV under four measured enthalpies, in silica, a sodium silicate and amorphous silicon, with one sign right. That mean error of 1.1 eV, or 530% of their size, misses both our first mark of 35% and the looser 0.3 eV that replaced it. Looking afterwards, we found each measured value between our lowest and typical ones, so these quickly made cells' most strained bonds are probably weaker than those that such measurements see. Only two of three measured orders were right, as H₂ came out harder to free from silicon than from its nitride. Two barriers met their mark of 25% on average, which says little: H₂'s release from silicon was 36% too high, and SiO₂'s typical barrier for H₂O matched a value that a model only extrapolates from the growth of cracks.", "known_errors": "In 14 such reactions of small molecules, all four functionals put the top too low against CCSD(T), by 0.16 to 0.23 eV on average (12 to 18%). So their agreement doesn't bound the error, and a rate may be 10³ to 10⁴ times too high at 25 °C, though tunnelling would raise the true one. Their energies of reaction were 0.03 to 0.05 eV off (4 to 8%). At 26 bonds in films, none of them a sulphide or selenide, our second DFT code agreed in r²SCAN+rVV10 to about 0.01 eV (1 to 2%). So did a 2×2×2 mesh, but for In₂O₃ and silicon's Si–Si, where it was 0.05 to 0.08 eV higher (3 to 13%). The search can miss the molecule's lowest pose near a bond, which leaves a barrier too low. The rest is by the learned potential. In a cell twice as wide, tops moved by 0.05 eV on average (3%) and products by 0.08 eV (13%), mostly down. The choice of random bonds leaves a typical value unsure by about 0.2 eV (11% of a top, and 27% of an energy of reaction), and a lowest value depends on these cells' few most strained bonds. The search is less sure in a film with a metal. In three of six such cases, twice the effort found a top or products 0.3 to 0.4 eV lower (about half the lowest values' mean size). It moved medians by up to 0.4 eV (45% of their mean size) for H₂O, and by up to 1.9 eV (160%) for HBr in Al₂O₃, so a large molecule's typical values in a dense film mean little.", "definitions": "The molecule H–Y splits across one of the film's bonds M–X, to give M–Y and X–H. Here M is Al, X is N, and Y is the molecule's Cl. At a metal, Y usually ends among several cations, of which M is only one and needn't be the nearest, so a film's different bonds can give much the same products. Energies over the free gas include the strain of making room in a cell of fixed volume, which a surface would spare, and which can outweigh the bonds' own energies in a dense film or for a large molecule. The molecule reacts alone, inside the film. A second molecule, a surface, a charge or a radical can lower the barrier greatly. Other reactions, as where H goes to an atom that isn't bonded to M, weren't searched, and may be easier or end lower. These products too may lie lower once they have moved further apart. The top is the path's highest saddle, and the barrier counts from the lowest minimum found before it, which is usually the intact molecule near the bond or bound to M. Its way through the film to that minimum isn't included, and may be the slower step. The potential also proposed other forms of the molecule and of the products near the path's two ends, and the ways between those and the path weren't followed. The energy of reaction is that of the products' lowest form found. Where the film relaxed lower once the gas was taken away, energies count from that. Rates are for one bond, by harmonic transition-state theory, with no tunnelling or back reaction. Only the molecule, M, X and X's own H vibrate, none more softly than 60 cm⁻¹. A prefactor goes with the barrier as given, and so holds the zero-point term. The rate at 1 bar is the rate once there times the chance that a molecule is there, in equilibrium with an ideal gas, and free energies have each gas at 1 bar. The film needn't last at these temperatures.", "search": "The cells have 192 such bonds. The potential searched 24 at random, and 24 more whose tops or products were their cell's lowest in a quicker look at the rest. At the random ones it found the molecule falling apart once it was put there at 11, the molecule splitting at another bond first at 7, products that didn't last at 4 and a saddle at 2. Those counts aren't DFT's.", "summary_eV": {"the lowest top over the free gas": {"note": "Of the 5 bonds studied, the molecule falls apart with no barrier once it's put there at 4 and falls apart from a start with the bond already open at 1. The lowest start from which it falls apart lies about 1.8 eV over the free gas, in r²SCAN+rVV10. By the potential, the molecule splits at another bond first at 7 of 24 random bonds, so it may have easier ways to react."}, "the barrier at the bond with the lowest top": {"note": "Of the 5 bonds studied, the molecule falls apart with no barrier once it's put there at 4 and falls apart from a start with the bond already open at 1. By the potential, the molecule splits at another bond first at 7 of 24 random bonds, so it may have easier ways to react."}, "the lowest energy of reaction": {"r²SCAN+rVV10": -0.12, "r²SCAN": 0.23, "rev-vdW-DF2": 0.09, "PBE0-D3(BJ)": -0.38, "note": "With the gas taken from the path's start, the film relaxes to a form 1.24 eV over its first, so energies over the bare film may be too high by as much."}, "a typical top over the free gas": {"note": "Of the 3 typical bonds studied, the molecule falls apart with no barrier once it's put there at 3."}, "a typical barrier": {"note": "None is given at a metal, where it would mostly measure dragging a bound molecule from another cation to a crowded bond."}, "a typical energy of reaction": {"r²SCAN+rVV10": 2.02, "r²SCAN": 2.35, "rev-vdW-DF2": 2.32, "PBE0-D3(BJ)": 1.71, "note": "It's over 3 bonds. The potential found a path of this reaction's own at only 13 of 24 random bonds. M and X stay bonded at 1 of them. A doubt at one of them: With the gas taken from the path's start, the film relaxes to a form 0.69 eV over its first, so energies over the bare film may be too high by as much."}}, "methods_agree_on": {"the sign of the lowest energy of reaction": false, "the sign of a typical energy of reaction": true, "the order of their energies of reaction": true}, "bonds": [{"cell": 1, "atoms_M_and_X": [18, 64], "chosen_for": "a low top", "outcome": "Once put beside the bond, the molecule falls apart with no barrier. It was let go from a structure that the potential had relaxed with the molecule held together, which is no minimum, and which r²SCAN+rVV10 at 400 eV puts about 1.8 eV over the free gas.", "over_the_free_gas_and_the_bare_film_eV": {"products": {"r²SCAN+rVV10": 0.22, "r²SCAN": 0.59, "rev-vdW-DF2": 0.4, "PBE0-D3(BJ)": 0.06}}, "r²SCAN+rVV10": {"zero-point_energies_to_add_eV": {"products": 0.16}, "bare_film": {"M's_neighbours_Å": "O 1.77, O 1.81, N 1.86, N 1.87", "X's_neighbours_Å": "Al 1.83, Al 1.87, Al 1.87, Al 1.94", "angles_at_X_from_M_degrees": [82, 110, 156], "distances_Å": {"M–X": 1.87}, "Bader_charges": {"M": 2.45, "X": -2.39}, "gap_at_Γ_eV": {"r²SCAN+rVV10": 3.63, "PBE0-D3(BJ)": 5.35}}, "products": {"distances_Å": {"M–X": 2.47, "M–Y": 2.4, "Y–H": 2.26, "X–H": 1.02}, "Bader_charges": {"M": 2.44, "X": -2.09, "Y": -0.84, "H": 0.46}, "Y's_neighbours_Å": "Al 2.40, Al 2.53, Al 2.70, Al 2.88", "other_bonds_changed": {"made": {"Al–Cl(Y)": 1}}, "gap_at_Γ_eV": {"r²SCAN+rVV10": 3.75, "PBE0-D3(BJ)": 5.45}}, "atoms_about_M_in_the_products_Å": "Al(M) 0.00 0.00 0.00; O 1.67 -0.10 0.49; O 0.16 -1.15 -1.36; N -0.72 1.56 -0.51; H(H) -1.39 -0.42 1.85; Cl(Y) -0.21 -2.16 1.03; N(X) -1.04 0.49 2.18; Al 1.79 -1.63 -0.71; Al -1.10 2.09 1.23; Al -1.31 -2.17 -1.25; O -2.75 -1.72 -0.30; Al 0.38 0.62 3.36; O -2.72 2.53 0.79; N -0.09 3.24 2.19; O 1.62 -3.53 -0.87; O 0.55 -1.03 3.94; Al -2.32 0.61 3.68; O -2.20 -2.60 3.20; O -3.70 -0.30 2.95; O -0.50 1.72 4.48; O 0.12 -3.63 3.37; O -1.33 -4.85 1.03; Al -1.48 -4.15 2.68", "rates": {"25 °C": {"free_energy_of_reaction_eV": 0.83}, "400 °C": {"free_energy_of_reaction_eV": 1.43}, "900 °C": {"free_energy_of_reaction_eV": 2.21}}}}, {"cell": 1, "atoms_M_and_X": [31, 60], "chosen_for": "being typical", "outcome": "Once put beside the bond, the molecule falls apart with no barrier. It was let go from a structure that the potential had relaxed with the molecule held together, which is no minimum, and which r²SCAN+rVV10 at 400 eV puts about 4.7 eV over the free gas. M and X stay bonded in the products.", "over_the_free_gas_and_the_bare_film_eV": {"products": {"r²SCAN+rVV10": 2.21, "r²SCAN": 2.5, "rev-vdW-DF2": 2.74, "PBE0-D3(BJ)": 1.8}}, "r²SCAN+rVV10": {"zero-point_energies_to_add_eV": {"products": 0.19}, "bare_film": {"M's_neighbours_Å": "O 1.79, N 1.84, N 1.91, N 1.96", "X's_neighbours_Å": "Al 1.80, Al 1.84, Al 1.93, Al 2.07", "angles_at_X_from_M_degrees": [102, 107, 118], "distances_Å": {"M–X": 1.84}, "Bader_charges": {"M": 2.41, "X": -2.35}, "gap_at_Γ_eV": {"r²SCAN+rVV10": 3.63, "PBE0-D3(BJ)": 5.35}}, "products": {"distances_Å": {"M–X": 1.9, "M–Y": 2.62, "Y–H": 2.01, "X–H": 1.02}, "Bader_charges": {"M": 2.43, "X": -2.02, "Y": -0.87, "H": 0.41}, "Y's_neighbours_Å": "Al 2.16, Al 2.53, Al 2.62, Al 2.66, Al 2.79", "other_bonds_changed": {"made": {"Al–O": 2, "Al–Cl(Y)": 3}, "parted": {"Al–O": 4, "Al–N(X)": 1}}, "gap_at_Γ_eV": {"r²SCAN+rVV10": 4.06, "PBE0-D3(BJ)": 5.81}}, "atoms_about_M_in_the_products_Å": "Al(M) 0.00 0.00 0.00; O -0.73 0.93 -1.35; N(X) 0.32 0.18 1.86; N 1.59 -0.10 -1.07; N -1.39 -1.31 -0.16; H(H) -0.14 1.04 2.14; Cl(Y) -0.80 2.37 0.78; Al 0.49 0.60 -2.60; Al -0.93 -1.95 -1.84; Al -2.07 1.86 -0.89; Al -0.53 -1.12 2.83; Al 2.09 0.66 2.39; O 2.25 2.18 1.34; Al 1.43 3.45 0.24; O 2.25 -1.14 2.79; O -2.24 -0.57 3.04; O -1.98 3.34 -1.69; O -3.20 1.99 2.06; Al -2.26 1.35 3.43; O 0.25 4.23 -0.96; O -0.99 2.66 3.50; O 0.73 4.30 1.80; O 1.87 1.20 4.17; Al -1.63 4.73 -0.46; Al -0.85 4.26 2.65; O -2.02 4.68 1.28", "rates": {"25 °C": {"free_energy_of_reaction_eV": 2.86}, "400 °C": {"free_energy_of_reaction_eV": 3.5}, "900 °C": {"free_energy_of_reaction_eV": 4.32}}}, "doubts": ["Some of these results are doubtful; see the notes after them."], "notes_on_the_results": {"doubts": ["With the gas taken from the path's start, the film relaxes to a form 0.69 eV over its first, so energies over the bare film may be too high by as much."]}}, {"cell": 2, "atoms_M_and_X": [31, 52], "chosen_for": "being typical", "outcome": "Once put beside the bond, the molecule falls apart with no barrier. It was let go from a structure that the potential had relaxed with the molecule held together, which is no minimum, and which r²SCAN+rVV10 at 400 eV puts about 4.0 eV over the free gas.", "over_the_free_gas_and_the_bare_film_eV": {"products": {"r²SCAN+rVV10": 1.87, "r²SCAN": 2.21, "rev-vdW-DF2": 2.13, "PBE0-D3(BJ)": 1.6}}, "r²SCAN+rVV10": {"zero-point_energies_to_add_eV": {"products": 0.2}, "bare_film": {"M's_neighbours_Å": "O 1.76, O 1.76, N 1.89, N 1.91", "X's_neighbours_Å": "Al 1.89, Al 1.91, Al 1.96, Al 1.99", "angles_at_X_from_M_degrees": [95, 105, 127], "distances_Å": {"M–X": 1.89}, "Bader_charges": {"M": 2.44, "X": -2.39}, "gap_at_Γ_eV": {"r²SCAN+rVV10": 3.76, "PBE0-D3(BJ)": 5.47}}, "products": {"distances_Å": {"M–X": 2.74, "M–Y": 2.43, "Y–H": 2.5, "X–H": 1.02}, "Bader_charges": {"M": 2.44, "X": -1.95, "Y": -0.89, "H": 0.33}, "Y's_neighbours_Å": "Al 2.27, Al 2.43, Al 2.43", "other_bonds_changed": {"made": {"Al–O": 1, "Al–N(X)": 1, "Al–Cl(Y)": 2}, "parted": {"Al–O": 1, "Al–N(X)": 1}}, "gap_at_Γ_eV": {"r²SCAN+rVV10": 3.87, "PBE0-D3(BJ)": 5.58}}, "atoms_about_M_in_the_products_Å": "Al(M) 0.00 0.00 0.00; O 1.27 -1.02 -0.55; O -1.23 -0.45 1.13; N -1.34 0.51 -1.20; H(H) -0.72 2.05 0.72; Cl(Y) 1.67 1.42 1.05; O 1.08 -1.17 2.01; Al -2.57 0.29 0.26; N(X) -0.50 2.69 -0.03; Al 1.55 -0.54 -2.32; O 1.97 1.12 -1.71; Al 2.30 -1.50 0.77; Al -1.48 -0.75 -2.49; Al -0.65 -1.09 2.71; Al 1.17 2.64 -0.98; Al -1.59 2.34 -1.62; O -0.51 0.81 3.22; O -2.86 1.72 1.30; Al 1.09 1.56 3.24; O 3.75 -0.49 1.02; Al -2.09 1.69 2.95; N 0.17 3.39 -2.37; Al -0.60 4.18 1.09; N -1.38 3.59 2.64; O 1.10 4.84 1.29; O 3.45 3.42 1.93; O -1.27 5.19 -0.24; Al -0.42 5.06 -1.82", "rates": {"25 °C": {"free_energy_of_reaction_eV": 2.52}, "400 °C": {"free_energy_of_reaction_eV": 3.16}, "900 °C": {"free_energy_of_reaction_eV": 3.98}}}}, {"cell": 2, "atoms_M_and_X": [44, 62], "chosen_for": "a low top and low products", "outcome": "With the bond already open, the molecule falls apart. It was let go from a structure that the potential had relaxed with the molecule held together, which is no minimum, and which r²SCAN+rVV10 at 400 eV puts about 2.0 eV over the free gas. The products' lowest form is 0.19 eV under the path's own end.", "over_the_free_gas_and_the_bare_film_eV": {"products": {"r²SCAN+rVV10": -0.12, "r²SCAN": 0.23, "rev-vdW-DF2": 0.09, "PBE0-D3(BJ)": -0.38}}, "r²SCAN+rVV10": {"zero-point_energies_to_add_eV": {"products": 0.17}, "bare_film": {"M's_neighbours_Å": "O 1.71, O 1.79, N 1.92, N 1.97", "X's_neighbours_Å": "Al 1.88, Al 1.90, Al 1.92, Al 1.97", "angles_at_X_from_M_degrees": [106, 113, 117], "distances_Å": {"M–X": 1.97}, "Bader_charges": {"M": 2.45, "X": -2.4}, "gap_at_Γ_eV": {"r²SCAN+rVV10": 3.76, "PBE0-D3(BJ)": 5.47}}, "products": {"distances_Å": {"M–X": 4.26, "M–Y": 2.24, "Y–H": 3.72, "X–H": 1.04}, "Bader_charges": {"M": 2.47, "X": -2.04, "Y": -0.85, "H": 0.42}, "Y's_neighbours_Å": "Al 2.24, Al 2.75, Al 2.82", "other_bonds_changed": {"made": {"Al–O": 4, "Al(M)–O": 1}, "parted": {"Al–O": 3}}, "gap_at_Γ_eV": {"r²SCAN+rVV10": 3.92, "PBE0-D3(BJ)": 5.64}}, "atoms_about_M_in_the_products_Å": "Al(M) 0.00 0.00 0.00; O 0.04 -1.76 -0.13; O -1.51 0.30 0.98; N 1.62 0.89 -0.65; O 1.37 -0.40 1.69; Cl(Y) -1.09 0.53 -1.89; O -0.15 2.78 0.42; Al 2.56 0.73 0.99; Al 1.26 -2.24 1.25; Al 1.05 2.65 -0.87; Al -3.17 0.57 0.22; Al -1.53 -1.75 -3.37; O -3.84 0.77 -1.39; N(X) -0.20 -0.74 -4.19; Al 1.54 -1.49 -3.99; Al -0.04 1.12 -4.43; O -3.12 -1.08 -3.96; N -0.99 -3.56 -3.78; H(H) -0.33 -1.04 -5.18; O 0.86 1.12 -6.00; O 1.78 -1.67 -5.73; Al 1.49 -0.32 -6.84; O -0.40 -0.93 -7.22", "rates": {"25 °C": {"free_energy_of_reaction_eV": 0.5}, "400 °C": {"free_energy_of_reaction_eV": 1.1}, "900 °C": {"free_energy_of_reaction_eV": 1.88}}}, "doubts": ["Some of these results are doubtful; see the notes after them."], "notes_on_the_results": {"doubts": ["With the gas taken from the path's start, the film relaxes to a form 1.24 eV over its first, so energies over the bare film may be too high by as much."]}}, {"cell": 3, "atoms_M_and_X": [25, 57], "chosen_for": "being typical", "outcome": "Once put beside the bond, the molecule falls apart with no barrier. It was let go from a structure that the potential had relaxed with the molecule held together, which is no minimum, and which r²SCAN+rVV10 at 400 eV puts about 4.4 eV over the free gas.", "over_the_free_gas_and_the_bare_film_eV": {"products": {"r²SCAN+rVV10": 1.99, "r²SCAN": 2.35, "rev-vdW-DF2": 2.1, "PBE0-D3(BJ)": 1.74}}, "r²SCAN+rVV10": {"zero-point_energies_to_add_eV": {"products": 0.18}, "bare_film": {"M's_neighbours_Å": "O 1.86, O 1.87, N 1.87, N 1.97, O 2.01", "X's_neighbours_Å": "Al 1.80, Al 1.85, Al 1.87, Al 1.97", "angles_at_X_from_M_degrees": [88, 98, 124], "distances_Å": {"M–X": 1.97}, "Bader_charges": {"M": 2.47, "X": -2.37}, "gap_at_Γ_eV": {"r²SCAN+rVV10": 3.9, "PBE0-D3(BJ)": 5.61}}, "products": {"distances_Å": {"M–X": 3.06, "M–Y": 2.47, "Y–H": 2.27, "X–H": 1.02}, "Bader_charges": {"M": 2.44, "X": -1.99, "Y": -0.89, "H": 0.37}, "Y's_neighbours_Å": "Al 2.26, Al 2.47, Al 2.51, Al 2.79", "other_bonds_changed": {"made": {"Al–O": 3, "Al–Cl(Y)": 2, "Al(M)–O": 1}, "parted": {"Al(M)–O": 1, "Al–N": 1}}, "gap_at_Γ_eV": {"r²SCAN+rVV10": 2.83, "PBE0-D3(BJ)": 4.46}}, "atoms_about_M_in_the_products_Å": "Al(M) 0.00 0.00 0.00; N 0.88 -1.38 -0.78; O 0.08 1.10 1.46; O -1.54 0.89 -0.43; O 0.54 1.56 -1.14; H(H) -1.65 -1.52 -0.22; Cl(Y) -0.53 -1.66 1.75; Al -0.23 2.47 0.31; Al -1.18 1.19 -2.20; Al -0.82 0.32 2.81; Al 2.70 -1.04 -0.69; O -0.93 -0.40 -2.83; N(X) -2.67 -1.47 -0.24; Al 1.23 -3.18 -0.08; Al -3.33 0.22 -0.74; O -2.53 -0.02 2.54; Al -3.03 -1.50 1.63; O -1.06 -2.83 -2.32; Al -2.68 -2.64 -1.67; O -0.61 -4.14 -0.03; N 1.60 -1.71 3.72; Al 1.26 -3.33 3.09; O -4.65 -0.78 1.62; O -4.91 -0.47 -1.33; O -0.36 -3.49 3.81; O -3.38 -4.06 -0.94", "rates": {"25 °C": {"free_energy_of_reaction_eV": 2.63}, "400 °C": {"free_energy_of_reaction_eV": 3.25}, "900 °C": {"free_energy_of_reaction_eV": 4.06}}}}], "run_times": ["r²SCAN+rVV10 relaxation of the film alone, in VASP, 3 runs (112 atoms): 139 to 190 s each on 16 vCPUs (AMD EPYC).", "a search for the reaction's paths with the learned potential PET-MAD and D3(BJ), 3 runs (114 atoms): 4,772 to 5,936 s each on 8 vCPUs (Intel Xeon).", "r²SCAN+rVV10 search for the saddle and its two sides, in VASP, with the learned potential PET-MAD choosing the steps, 5 runs (114 atoms): 335 to 1,156 s each on 16 vCPUs (AMD EPYC, Intel Xeon).", "r²SCAN+rVV10 relaxation of the products, in VASP, with the learned potential PET-MAD choosing the steps, 5 runs (114 atoms): 113 to 639 s each on 16 vCPUs (AMD EPYC).", "single points in r²SCAN+rVV10, then rev-vdW-DF2, then r²SCAN, then PBE0-D3(BJ), in VASP, 9 runs (2 to 114 atoms): 176 to 2,219 s each on 16 vCPUs (AMD EPYC, Intel Xeon).", "r²SCAN+rVV10 vibrations of the reacting atoms, by finite differences, in VASP, 10 runs (112 to 114 atoms): 355 to 921 s each on 16 vCPUs (AMD EPYC, Intel Xeon).", "r²SCAN+rVV10 single points with no spin, opposed spins and as a triplet, in VASP, 5 runs (114 atoms): 318 to 665 s each on 16 vCPUs (AMD EPYC, Intel Xeon).", "r²SCAN+rVV10 relaxation of the film once the gas is taken out, in VASP, with the learned potential PET-MAD choosing the steps, 5 runs (112 atoms): 252 to 658 s each on 16 vCPUs (AMD EPYC, Intel Xeon).", "r²SCAN+rVV10 relaxation and vibrations of the free gas, in VASP (2 atoms): 303 s on 16 vCPUs (Intel Xeon)."]}